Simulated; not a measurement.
{"formula": "FeCoNiAl", "space_group": "F-43m", "property": "magnetic moments under pressure", "method": {"name": "r²SCAN, from cells of slightly less and more volume with the shape and atoms relaxed, at 0 K", "program": "dft", "known_error": "In our tests of r²SCAN on three strongly magnetic metals, the net moment's fall with pressure was within 12% of the measured one in two of them, but three times too small in YFe₂, and in 29 crystals whose d ln m/d ln V was 1 or more, another meta-GGA found no magnetic order in half, and typically differed by a factor of two in the rest."}, "notes": ["The remaining notes are on the crystal's structure and ground state.", "r²SCAN puts the magnetic metals Cr, Fe and Co too low in energy beside many of their compounds, so one that has been made can seem unstable, most of all where that element is among its competing phases.", "r²SCAN can give a metal moments that are too large, or that the real one lacks, and can choose the wrong order."], "values": {"log_moment_slope_with_log_volume": 0.43, "hydrostatic_bulk_modulus_GPa": 182}, "structure": {"cell": {"a": 5.718}, "sites": [["Fe", "4a", 0, 0, 0], ["Co", "4c", 0.25, 0.25, 0.25], ["Ni", "4d", 0.75, 0.75, 0.75], ["Al", "4b", 0.5, 0.5, 0.5]], "relaxed_in": "r²SCAN", "starting_structure": "a calculated one from the Open Quantum Materials Database"}, "ground_state": {"method": "r²SCAN", "program": "dft", "energy_above_hull_meV_per_atom": 69, "magnetic_order": "ferromagnetic"}, "notes_on_the_results": {"notes": ["With 2% less and more volume (steps of 0.02 in ln V), and the shape and atoms relaxed, in the same magnetic order, the pressure changes by +3.80 and −3.47 GPa, which is a bulk modulus of 182 GPa.", "The integral of the spin density's size, which is 1.49 μB per atom, changes by −0.87% when squeezed and by +0.86% when stretched, so d ln m/d ln V is 0.43. The net moment changes by −0.033 and +0.033 μB per formula unit."]}, "run_times": {"this_property": ["r²SCAN relaxation in a fixed cell, 3 runs (4 atoms, 17×17×17 k-mesh, spin-polarised, 1 step): 14 s each on 16 vCPUs (Intel Xeon), summing to 42 s."]}}